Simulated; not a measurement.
{"formula": "Na2SO4", "space_group": "Fddd", "property": "electric field gradients and quadrupole couplings", "method": {"name": "r²SCAN", "program": "dft", "known_error": "In our tests on 74 crystals, 83 quadrupole couplings of various elements lay typically 10% from the measured ones, and within 25% four times in five, though small ones can be far off."}, "notes": ["The gradients are for atoms at rest. Vzz is the tensor's principal value of largest size. A coupling is the size of eQVzz/h, for the isotope's tabulated quadrupole moment Q (Stone, IAEA, INDC(NDS)-0833, 2021).", "The remaining notes are on the crystal's structure and ground state.", "The gap in r²SCAN is typically 20 to 30% too narrow, by our tests."], "structure": {"origin_choice": 2, "cell": {"a": 5.855, "b": 9.73, "c": 12.268}, "sites": [["Na", "16f", 0.125, 0.4401, 0.125], ["S", "8a", 0.125, 0.125, 0.125], ["O", "32h", 0.0213, 0.285, 0.4433]], "relaxed_in": "r²SCAN", "starting_structure": "a measured one from the Crystallography Open Database"}, "values": {"sites": {"Na": {"Vzz_1e21_V_per_m2": -1.18, "asymmetry": 0.58, "Vzz_axis": "along c", "isotope": "23Na", "quadrupole_coupling_size_MHz": 2.97, "highest_NQR_line_MHz": 1.57}, "S": {"Vzz_1e21_V_per_m2": 0.34, "asymmetry": 0.36, "isotope": "33S", "quadrupole_coupling_size_MHz": 0.577, "highest_NQR_line_MHz": 0.295}, "O": {"Vzz_1e21_V_per_m2": 13.5, "asymmetry": 0.1, "isotope": "17O", "quadrupole_coupling_size_MHz": 8.38, "highest_NQR_line_MHz": 2.51}}}, "ground_state": {"method": "r²SCAN", "program": "dft", "energy_above_hull_meV_per_atom": 0, "magnetic_order": "none"}, "run_times": {"this_property": ["r²SCAN single point with electric field gradients (14 atoms, 245 k-points): 9 s on 4 vCPUs (AMD EPYC)."]}}